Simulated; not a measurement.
{"formula": "LiDyS2", "space_group": "R-3m", "property": "effective masses", "method": {"name": "r²SCAN without spin–orbit coupling or phonons, as the bare bands' conductivity masses, averaged over each edge's carriers at 300 K", "program": "Our DFT code and BoltzTraP2 26.3.1", "known_error": "We have no test with 4f electrons in the core, and in our tests against HSE06 with spin–orbit coupling, r²SCAN's mean masses were 8% off for the electrons of 12 semiconductors and 13% off for the holes of nine, which were mostly too light."}, "notes": ["A carrier's mass is the harmonic mean over directions.", "The distance to the next band is the least at one k-point, among the states within 0.1 eV of the edge.", "Real 4f levels, which are left out, can lie within the gap, and then take the place of a band edge.", "Coordinates of k are in the reciprocal axes of the conventional cell.", "The remaining notes are on the crystal's structure and ground state.", "Dy is calculated as trivalent, with its 4f electrons held in the core, so their moment and levels are left out. Its PAW file is pslibrary's, regenerated with an added f projector that was set by agreement with VASP.", "The gap in r²SCAN is usually too narrow, but the 4f levels that are left out, above all Pr's and Tb's, can really lie inside a wide gap, and make the real one narrower still."], "caution": "The crystal's structure or ground state is in some doubt; see the notes after the results.", "values": {"electron_mass_mₑ": 0.47, "electron_masses_by_direction_mₑ": {"in the ab plane": 0.44, "along c": 0.55}, "electron_density_of_states_mass_mₑ": 1.2, "effective_density_of_conduction_states_at_300_K_per_cm3": 3.2e+19, "conduction_bottom_at": "zone-boundary point k = (0, 0.5, 1)", "distance_to_the_next_conduction_band_eV": 3.1, "hole_mass_mₑ": 0.96, "hole_masses_by_direction_mₑ": {"in the ab plane": 2.2, "along c": 0.45}, "hole_density_of_states_mass_mₑ": 2.7, "effective_density_of_valence_states_at_300_K_per_cm3": 1.1e+20, "valence_top_at": "near k = (0.05, 0.05, 0.01)", "distance_to_the_next_valence_band_eV": 0.06}, "structure": {"cell": {"a": 3.903, "c": 18.51}, "sites": [["Li", "3a", 0, 0, 0], ["Dy", "3b", 0, 0, 0.5], ["S", "6c", 0, 0, 0.2498]], "relaxed_in": "r²SCAN", "starting_structure": "a calculated one from the Materials Project"}, "ground_state": {"method": "r²SCAN", "program": "our DFT code", "energy_above_hull_meV_per_atom": 0, "magnetic_order_without_4f_moments": "none"}, "notes_on_the_results": {"notes": ["The remaining notes are on the crystal's structure and ground state.", "Only estimates put some other structures of this formula higher, so one may still be lower. They rest partly on a stored DFT result in VASP's r²SCAN, shifted by a fit to the scale of our DFT code's r²SCAN, and partly on a structure that a learned potential relaxed, and DFT didn't."]}, "run_times": {"this_property": ["Our DFT code, r²SCAN single point with band energies, 6 runs (4 atoms, 108 k-points): from 5 s (bands at 88 k-points) to 12 s (bands at 320 k-points) on 4 vCPUs (AMD EPYC), summing to 54 s.", "BoltzTraP2, band interpolation and Boltzmann transport (4 atoms, 4 bands, 577 irreducible k-points): 10 s on 4 vCPUs (AMD EPYC).", "Together these used 4.3 vCPU-minutes."]}}